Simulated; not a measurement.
{"subject": "A step of wet etching: the Ge–O bond of Ge(GeH₃)₂(OH)–OGeH₃, attacked in water by H₃PO₄, with 3 further water molecules", "context": "The cluster is a free molecule that stands for one site of germanium's native oxide, with no lattice to hold it. The etchant is met in hot phosphoric acid. Clusters and etchants are crossed systematically, so this needn't be a workable etch, and one step's rate isn't a film's etch rate.", "cluster_smiles": "[OH][Ge:1]([GeH3])([GeH3])[O:2][GeH3]", "etchant_smiles": "[OH:3]P(O)(O)=O", "numbered_atoms": "1 is the centre, 2 leaves it, and 3 or an atom like it attacks. Protons on N, O, S and halogens are free to move, so the names are of the starting forms.", "total_charge": 0, "method": {"search": "A learned potential (OrbMol-v2), with a correction for the solvent that we fitted to DFT, searched at random for the complexes, intermediates and saddles, with protons passing directly or by way of the other molecules. It kept only paths on which the named etchant breaks the named bond, though a water may bind the centre too, and which leave the cluster's other bonds whole. So an attack by another of the molecules, on another bond or on a capping group may be faster. Most of that search ran on a quicker network that we taught to copy the potential, which then refined the lowest. All structures are closed shells, so no path by way of radicals, or of the solid's own electrons and holes, was searched.", "structures_and_vibrations": "B3LYP-D4 in PySCF, in a C-PCM continuum of water with SMD's radii (but at least 2 Å for metals), then converged the lowest candidates, followed each saddle downhill to both its ends by relaxations in short steps, and gave the vibrations, by differences of its forces. Its basis is def2-SVP on H to F, and def2-TZVP on heavier atoms without the main groups' f functions, with diffuse functions on N, chalcogens and halogens. Every structure, vibration and energy here is from DFT or beyond. ", "energies": "Final energies are single points by PySCF, in the def2-TZVPD basis with density fitting, in SMD's continuum of water at 25 °C, with SMD18's radii for Br and I and at least 2 Å for each metal. Elements past Kr have def2's scalar-relativistic core potentials, and there is no other relativity, no spin–orbit coupling and no counterpoise correction. The second continuum is C-PCM, with 1.2 times the van der Waals radii (1.32 Å for H, and at least 2.4 Å for metals) and no surface tensions. The values in a vacuum are on the same structures. There most ions with two or more negative charges don't bind their last electrons, which only the basis holds in. CCSD(T) is a composite estimate of its basis limit in a vacuum, with ωB97M-V's solvation energy added: Hartree–Fock in quadruple zeta, MP2's correlation extrapolated from triple and quadruple zeta (both by PySCF), and Psi4's DLPNO-CCSD(T) less its local MP2 in triple zeta, with its normal cut-offs, but for a tight one on pairs and looser ones on triples. The bases are jun-cc-pV(n+d)Z for H, B to F and Al to Cl, cc-pwCVnZ for the d block, and aug-cc-pwCVnZ less its highest diffuse shell for the heavier p block, with core potentials from Cu on. The d block's outer cores and the heavier p block's d shells are correlated, and other cores are frozen. On 14 small reactions of ours, the local approximation was 0.014 eV (0.6% of their mean size) from canonical CCSD(T) on average, and at most 0.04 eV (3%), and bound every complex a little too weakly.", "charges_and_bond_orders": "Charges, Wiberg's bond orders (both in intrinsic atomic orbitals) and frontier levels are ωB97M-V's in SMD. Atoms are numbered by their lines in that point's own structure, and angles are in degrees.", "free_energies": "A free energy adds to each method's energy the zero-point and thermal terms of a rigid rotor and harmonic oscillator, with Grimme's free-rotor entropy for soft modes, at 1 mol/L. Each state is the lowest arrangement that was found for it, with no symmetry number or entropy of conformers, so values are for one bond. Changes of conformer and of hydrogen bonds, the moves of protons away from an intermediate's centre or within the reactants' and products' complexes, and a metal's uptake of water are all taken to be fast.", "barriers_and_rates": "The barrier is the largest rise in free energy along the path, from the separate reactants, their complex, or any intermediate that is reached before that rise's top. B3LYP-D4, with estimated thermal terms, judges which minima off the path are so reached. But where such a minimum seemed deep enough to raise the barrier, and its way in lay within about 30 kJ/mol of that top, ωB97M-V at 25 °C settles it for all methods. Every method's barrier is along the path that is lowest by ωB97M-V, which needn't be its own lowest. Rates are Eyring's, with no tunnelling or recrossing. The continuum is that of pure water at 25 °C at every temperature, which is a rough stand-in for a hot or concentrated bath, and its own entropy is counted in the energy. Bringing molecules together costs a gas's entropy here, so a barrier from the separate reactants probably grows too fast with temperature, by roughly 15 kJ/mol in 100 K, and these rates give no reliable activation energy."}, "known_errors": "These calculations missed their check against measurements, in every method. On 31 measured rates of molecules in water, ωB97M-V's barriers are 13 kJ/mol (17%) off on average, which is over a hundredfold in rate. It orders 49 of 53 clearly different pairs of molecules' rates rightly, but its differences are about as far off as the measured ones are large. Against 19 etch rates of Si, Ge and their compounds, each taken as one site's barrier, it's 27 kJ/mol (30%) off, and orders only 16 of 21 clear pairs rightly, so it doesn't predict selectivities. Its 22 activation energies are 30 kJ/mol (51%) too low on average. No molecule tested an oxidation, fluoride's attack on Si, or any bond of Si or Ge but Si–O, and nothing tested HfO₂, ZrO₂, a low-k film or any III–V compound but AlN. In our own tests, three new searches in place of the one, with an earlier and less thorough way of following them up, moved 102 barriers by 4 kJ/mol (6%) on average, 13 of them by over 10, and by at most 26. Converging and vibrating the structures again in a triple-zeta basis on every atom moved 21 smaller cases' barriers by 1.2 kJ/mol (1.4%) on average, and by at most 4. The forces leave out the grid's response. Adding it, on a finer grid, moved 34 structures' free energies by 0.3 kJ/mol on average (0.4% of a typical barrier), and by at most 3.", "separate_reactants": {"about": "The zero of every level is the cluster alone at 1 mol/L, and the etchant together with its waters at 1 mol/L, each in the continuum.", "cluster": {"centre": "Ge2", "centre's_charge": 0.92, "centre's_neighbours": [{"atoms": "Ge2–O5", "group": "O(Ge), which leaves", "length_ang": 1.813, "bond_order": 0.76, "charge": -0.95, "hydrogen_bonds_accepted": 0}, {"atoms": "Ge2–O1", "group": "OH", "length_ang": 1.835, "bond_order": 0.73, "charge": -0.89, "hydrogen_bonds_accepted": 0, "angle_from_the_leaving_atom": 105}, {"atoms": "Ge2–Ge3", "group": "GeH₃", "length_ang": 2.453, "bond_order": 0.92, "charge": 0.24, "angle_from_the_leaving_atom": 111}, {"atoms": "Ge2–Ge4", "group": "GeH₃", "length_ang": 2.439, "bond_order": 0.94, "charge": 0.28, "angle_from_the_leaving_atom": 105}], "highest_filled_eV": -9.045, "lowest_empty_eV": 0.927}, "etchant_with_its_waters": {"molecules": "H₃PO₄ + 3 H₂O", "highest_filled_eV": -11.023, "imaginary_modes_counted_as_real_per_cm": ["14i"]}}, "mechanism": "associative: the centre takes a new group, and the bond breaks afterwards", "lowest_path_found": [{"point": "the reactants' complex", "molecules": "Ge₄H₁₀O₂ + H₃PO₄ + 3 H₂O", "free_energy_at_25_C_kJ_per_mol": {"ωB97M-V": 6.2, "PBE0-D3(BJ)": -3.2, "r²SCAN-D4": -2.7, "LC-ωPBE-D3(BJ)": 3.3, "ωB97M-V in C-PCM": 17.0}, "energy_without_thermal_terms_by_ωB97M-V_kJ_per_mol": -65.1, "centre": "Ge2", "centre's_charge": 0.89, "centre's_neighbours": [{"atoms": "Ge2–O5", "group": "O(Ge), which leaves", "length_ang": 1.851, "bond_order": 0.67, "charge": -0.88, "hydrogen_bonds_accepted": 2}, {"atoms": "Ge2–O1", "group": "OH", "length_ang": 1.828, "bond_order": 0.75, "charge": -0.81, "hydrogen_bonds_accepted": 1, "angle_from_the_leaving_atom": 101}, {"atoms": "Ge2–Ge3", "group": "GeH₃", "length_ang": 2.44, "bond_order": 0.94, "charge": 0.29, "angle_from_the_leaving_atom": 107}, {"atoms": "Ge2–Ge4", "group": "GeH₃", "length_ang": 2.448, "bond_order": 0.93, "charge": 0.28, "angle_from_the_leaving_atom": 107}], "imaginary_modes_counted_as_real_per_cm": ["13i"]}, {"point": "saddle 1", "what": "Between the two ends of its descents, Ge2–O11 forms and H33 moves from O14 to O1.", "unstable_mode_per_cm": "571i", "that_mode_mostly_changes": ["O1–H33", "O14–H33"], "free_energy_at_25_C_kJ_per_mol": {"ωB97M-V": 39.4, "PBE0-D3(BJ)": 36.5, "r²SCAN-D4": 37.4, "LC-ωPBE-D3(BJ)": 34.7, "ωB97M-V in C-PCM": 68.6}, "energy_without_thermal_terms_by_ωB97M-V_kJ_per_mol": -27.3, "centre": "Ge2", "centre's_charge": 0.85, "centre's_neighbours": [{"atoms": "Ge2–O5", "group": "O(Ge), which leaves", "length_ang": 1.84, "bond_order": 0.71, "charge": -0.87, "hydrogen_bonds_accepted": 2}, {"atoms": "Ge2–O1", "group": "OH", "length_ang": 1.95, "bond_order": 0.54, "charge": -0.76, "hydrogen_bonds_accepted": 1, "angle_from_the_leaving_atom": 97}, {"atoms": "Ge2–Ge3", "group": "GeH₃", "length_ang": 2.431, "bond_order": 0.95, "charge": 0.31, "angle_from_the_leaving_atom": 108}, {"atoms": "Ge2–Ge4", "group": "GeH₃", "length_ang": 2.439, "bond_order": 0.94, "charge": 0.3, "angle_from_the_leaving_atom": 113}, {"atoms": "Ge2–O11", "group": "O(P)", "length_ang": 2.507, "bond_order": 0.16, "charge": -1.06, "hydrogen_bonds_accepted": 0, "angle_from_the_leaving_atom": 86}], "other_changing_bonds": [{"atoms": "O1–H33", "length_ang": 1.236, "bond_order": 0.4}, {"atoms": "O14–H33", "length_ang": 1.184, "bond_order": 0.44}]}, {"point": "intermediate 1", "what": "an adduct", "molecules": "Ge₄H₁₃PO₆ + 3 H₂O", "free_energy_at_25_C_kJ_per_mol": {"ωB97M-V": 15.6, "PBE0-D3(BJ)": 19.0, "r²SCAN-D4": 21.5, "LC-ωPBE-D3(BJ)": 16.1, "ωB97M-V in C-PCM": 25.4}, "energy_without_thermal_terms_by_ωB97M-V_kJ_per_mol": -53.0, "centre": "Ge2", "centre's_charge": 0.86, "centre's_neighbours": [{"atoms": "Ge2–O5", "group": "O(Ge), which leaves", "length_ang": 1.83, "bond_order": 0.72, "charge": -0.87, "hydrogen_bonds_accepted": 2}, {"atoms": "Ge2–O1", "group": "OH₂", "length_ang": 2.456, "bond_order": 0.18, "charge": -0.75, "hydrogen_bonds_accepted": 0, "angle_from_the_leaving_atom": 82}, {"atoms": "Ge2–Ge3", "group": "GeH₃", "length_ang": 2.444, "bond_order": 0.94, "charge": 0.31, "angle_from_the_leaving_atom": 118}, {"atoms": "Ge2–Ge4", "group": "GeH₃", "length_ang": 2.441, "bond_order": 0.94, "charge": 0.3, "angle_from_the_leaving_atom": 111}, {"atoms": "Ge2–O11", "group": "O(P)", "length_ang": 1.959, "bond_order": 0.5, "charge": -0.97, "hydrogen_bonds_accepted": 0, "angle_from_the_leaving_atom": 94}]}, {"point": "saddle 2", "what": "Between the two ends of its descents, H30 moves from O9 to O5.", "unstable_mode_per_cm": "482i", "that_mode_mostly_changes": ["O9–H30", "O5–H30"], "free_energy_at_25_C_kJ_per_mol": {"ωB97M-V": 31.1, "PBE0-D3(BJ)": 33.7, "r²SCAN-D4": 32.2, "LC-ωPBE-D3(BJ)": 32.2, "ωB97M-V in C-PCM": 34.6}, "energy_without_thermal_terms_by_ωB97M-V_kJ_per_mol": -32.9, "centre": "Ge2", "centre's_charge": 0.86, "centre's_neighbours": [{"atoms": "Ge2–O5", "group": "OH(Ge), which leaves", "length_ang": 1.873, "bond_order": 0.63, "charge": -0.8, "hydrogen_bonds_accepted": 0}, {"atoms": "Ge2–O1", "group": "OH₂", "length_ang": 2.466, "bond_order": 0.18, "charge": -0.74, "hydrogen_bonds_accepted": 0, "angle_from_the_leaving_atom": 76}, {"atoms": "Ge2–Ge3", "group": "GeH₃", "length_ang": 2.442, "bond_order": 0.94, "charge": 0.31, "angle_from_the_leaving_atom": 111}, {"atoms": "Ge2–Ge4", "group": "GeH₃", "length_ang": 2.448, "bond_order": 0.93, "charge": 0.3, "angle_from_the_leaving_atom": 119}, {"atoms": "Ge2–O11", "group": "O(P)", "length_ang": 1.933, "bond_order": 0.55, "charge": -0.97, "hydrogen_bonds_accepted": 0, "angle_from_the_leaving_atom": 90}], "other_changing_bonds": [{"atoms": "O5–H30", "length_ang": 1.156, "bond_order": 0.46}, {"atoms": "O9–H30", "length_ang": 1.255, "bond_order": 0.37}]}, {"point": "intermediate 2", "what": "an adduct", "molecules": "Ge₄H₁₃PO₆ + 3 H₂O", "free_energy_at_25_C_kJ_per_mol": {"ωB97M-V": 27.8, "PBE0-D3(BJ)": 33.3, "r²SCAN-D4": 33.2, "LC-ωPBE-D3(BJ)": 32.0, "ωB97M-V in C-PCM": 43.6}, "energy_without_thermal_terms_by_ωB97M-V_kJ_per_mol": -49.0, "centre": "Ge2", "centre's_charge": 0.84, "centre's_neighbours": [{"atoms": "Ge2–O5", "group": "OH(Ge), which leaves", "length_ang": 2.01, "bond_order": 0.45, "charge": -0.77, "hydrogen_bonds_accepted": 0}, {"atoms": "Ge2–O1", "group": "OH₂", "length_ang": 2.428, "bond_order": 0.2, "charge": -0.74, "hydrogen_bonds_accepted": 0, "angle_from_the_leaving_atom": 169}, {"atoms": "Ge2–Ge3", "group": "GeH₃", "length_ang": 2.438, "bond_order": 0.94, "charge": 0.33, "angle_from_the_leaving_atom": 99}, {"atoms": "Ge2–Ge4", "group": "GeH₃", "length_ang": 2.45, "bond_order": 0.93, "charge": 0.31, "angle_from_the_leaving_atom": 98}, {"atoms": "Ge2–O11", "group": "O(P)", "length_ang": 1.839, "bond_order": 0.68, "charge": -0.92, "hydrogen_bonds_accepted": 1, "angle_from_the_leaving_atom": 89}]}, {"point": "saddle 3", "what": "Between the two ends of its descents, Ge2–O5 breaks, H15 moves from O1 to O12 and H25 moves from O12 to O7.", "unstable_mode_per_cm": "626i", "that_mode_mostly_changes": ["O1–H15", "O12–H15"], "free_energy_at_25_C_kJ_per_mol": {"ωB97M-V": 30.8, "PBE0-D3(BJ)": 24.3, "r²SCAN-D4": 22.9, "LC-ωPBE-D3(BJ)": 26.4, "ωB97M-V in C-PCM": 45.4}, "energy_without_thermal_terms_by_ωB97M-V_kJ_per_mol": -37.0, "centre": "Ge2", "centre's_charge": 0.87, "centre's_neighbours": [{"atoms": "Ge2–O5", "group": "OH(Ge), which leaves", "length_ang": 2.688, "bond_order": 0.11, "charge": -0.81, "hydrogen_bonds_accepted": 1}, {"atoms": "Ge2–O1", "group": "OH", "length_ang": 1.935, "bond_order": 0.55, "charge": -0.75, "hydrogen_bonds_accepted": 1, "angle_from_the_leaving_atom": 167}, {"atoms": "Ge2–Ge3", "group": "GeH₃", "length_ang": 2.44, "bond_order": 0.94, "charge": 0.32, "angle_from_the_leaving_atom": 83}, {"atoms": "Ge2–Ge4", "group": "GeH₃", "length_ang": 2.454, "bond_order": 0.93, "charge": 0.29, "angle_from_the_leaving_atom": 85}, {"atoms": "Ge2–O11", "group": "O(P)", "length_ang": 1.836, "bond_order": 0.69, "charge": -0.94, "hydrogen_bonds_accepted": 0, "angle_from_the_leaving_atom": 76}], "other_changing_bonds": [{"atoms": "O1–H15", "length_ang": 1.223, "bond_order": 0.41}, {"atoms": "O7–H25", "length_ang": 1.504, "bond_order": 0.2}, {"atoms": "O12–H15", "length_ang": 1.195, "bond_order": 0.43}, {"atoms": "O12–H25", "length_ang": 1.036, "bond_order": 0.64}]}, {"point": "the products' complex", "molecules": "Ge₃H₉PO₅ + GeH₄O + 3 H₂O", "free_energy_at_25_C_kJ_per_mol": {"ωB97M-V": -2.1, "PBE0-D3(BJ)": -9.5, "r²SCAN-D4": -8.8, "LC-ωPBE-D3(BJ)": -4.0, "ωB97M-V in C-PCM": 2.0}, "energy_without_thermal_terms_by_ωB97M-V_kJ_per_mol": -72.4, "centre": "Ge2", "centre's_charge": 0.89, "centre's_neighbours": [{"atoms": "Ge2–O5", "group": "OH(Ge), which leaves", "length_ang": 3.662, "bond_order": 0, "charge": -0.86, "hydrogen_bonds_accepted": 1}, {"atoms": "Ge2–O1", "group": "OH", "length_ang": 1.816, "bond_order": 0.78, "charge": -0.84, "hydrogen_bonds_accepted": 1}, {"atoms": "Ge2–Ge3", "group": "GeH₃", "length_ang": 2.437, "bond_order": 0.95, "charge": 0.31}, {"atoms": "Ge2–Ge4", "group": "GeH₃", "length_ang": 2.448, "bond_order": 0.93, "charge": 0.28}, {"atoms": "Ge2–O11", "group": "O(P)", "length_ang": 1.88, "bond_order": 0.6, "charge": -0.94, "hydrogen_bonds_accepted": 0}], "imaginary_modes_counted_as_real_per_cm": ["13i"]}], "barrier": {"at_25_C_kJ_per_mol": {"ωB97M-V": 39.4, "PBE0-D3(BJ)": 39.7, "r²SCAN-D4": 40.1, "LC-ωPBE-D3(BJ)": 34.7, "ωB97M-V in C-PCM": 68.6}, "range_over_the_methods_kJ_per_mol": 33.9, "that_range_as_percent_of_ωB97M-V's_barrier": 86, "by_ωB97M-V_it_runs": "from the separate reactants to saddle 1", "its_parts_by_ωB97M-V_kJ_per_mol": {"energy_in_a_vacuum": 32.0, "the_continuum": -59.3, "zero_point_energy": 4.1, "thermal_enthalpy": -2.4, "minus_T_times_entropy": 65.1}, "the_same_rise_by_the_structures'_B3LYP-D4_kJ_per_mol": 25.0}, "rates": [{"celsius": 25, "barrier_by_ωB97M-V_kJ_per_mol": 39.4, "log10_of_the_rate_per_second_with_1_mol_per_L_of_etchant": {"ωB97M-V": 5.9, "PBE0-D3(BJ)": 5.8, "r²SCAN-D4": 5.8, "LC-ωPBE-D3(BJ)": 6.7, "ωB97M-V in C-PCM": 0.8}, "log10_of_the_dilute_rate_constant_from_the_separate_reactants_by_ωB97M-V_L_per_mol_s": 5.9}, {"celsius": 80, "barrier_by_ωB97M-V_kJ_per_mol": 51.5, "log10_of_the_rate_per_second_with_1_mol_per_L_of_etchant": {"ωB97M-V": 5.2, "PBE0-D3(BJ)": 5.7, "r²SCAN-D4": 5.5, "LC-ωPBE-D3(BJ)": 5.9, "ωB97M-V in C-PCM": 0.9}}, {"celsius": 160, "barrier_by_ωB97M-V_kJ_per_mol": 69.0, "log10_of_the_rate_per_second_with_1_mol_per_L_of_etchant": {"ωB97M-V": 4.6, "PBE0-D3(BJ)": 5.0, "r²SCAN-D4": 4.9, "LC-ωPBE-D3(BJ)": 5.2, "ωB97M-V in C-PCM": 1.1}}], "net_reaction": {"about": "That bond's reaction with the neutral reagent, between separate molecules in the continuum with no explicit water, each at 1 mol/L but for water, which is pure. Against eight measured equilibria, ωB97M-V's net reactions are 28 kJ/mol (109%) too favourable for the four in which HF replaces a borate's OH, and 6 (47%) off on average for the rest.", "smiles": "O=P(O)(O)O + [OH][Ge]([GeH3])([GeH3])[O][GeH3] >> O=P(O)(O)[O][Ge]([OH])([GeH3])[GeH3] + [OH][GeH3]", "free_energy_at_25_C_kJ_per_mol": {"ωB97M-V": -19.0, "PBE0-D3(BJ)": -19.1, "r²SCAN-D4": -16.5, "LC-ωPBE-D3(BJ)": -18.0, "CCSD(T)": -16.8, "ωB97M-V in C-PCM": -11.2}, "energy_without_thermal_terms_by_ωB97M-V_kJ_per_mol": -27.0}, "other_saddles_or_held_points": {"about": "These are the structures' own B3LYP-D4 energies, with no thermal terms, above the reactants' complex. None is on the paths above.", "list": [{"between": ["the reactants' complex", "an adduct"], "is_a_saddle": false, "energy_kJ_per_mol": 44.5, "changing_bonds_ang": ["Ge–O 3.46"]}, {"between": ["intermediate 2", "an adduct"], "is_a_saddle": true, "energy_kJ_per_mol": 45.6, "changing_bonds_ang": ["O–H 1.17", "O–H 1.25"]}, {"between": ["the products' complex", "an adduct"], "is_a_saddle": false, "energy_kJ_per_mol": 62.2, "changing_bonds_ang": ["Ge–O 3.46"]}]}, "starts_in_the_search": 10338, "series": ["Ge–OGeH₃, with GeH₃ or OH on the centre, in which what changes is the number of OH groups on the centre", "Ge(GeH₃)₂(OH)–OGeH₃ with each etchant"], "structures_ang": {"the separate cluster": ["O 1.586 -0.625 1.327", "Ge 0.327 0.317 0.381", "Ge 1.008 0.355 -1.976", "Ge 0.019 2.385 1.636", "O -1.219 -0.607 0.584", "Ge -1.662 -2.216 -0.129", "H 1.967 -1.343 0.797", "H 1.579 -1.018 -2.381", "H -0.203 0.690 -2.867", "H 2.093 1.432 -2.166", "H 1.298 3.238 1.549", "H -0.282 2.057 3.111", "H -1.160 3.172 1.034", "H -3.175 -2.339 0.105", "H -0.875 -3.307 0.620", "H -1.300 -2.191 -1.625"], "the reactants' complex": ["O -0.917 -1.082 -0.518", "Ge -1.546 0.127 0.701", "Ge -3.445 1.208 -0.384", "Ge -1.574 -0.949 2.900", "O -0.170 1.365 0.719", "Ge -0.089 2.821 1.841", "O 0.016 -0.195 -2.723", "P 1.207 0.823 -2.589", "O 2.382 0.083 -1.835", "O 0.729 1.996 -1.650", "O 1.637 1.320 -3.912", "O 2.177 -0.092 0.706", "O 1.122 -2.622 0.395", "O 2.473 -2.776 -1.962", "H -0.238 -1.697 -0.138", "H -4.622 0.223 -0.478", "H -3.852 2.434 0.451", "H -3.009 1.651 -1.792", "H -2.466 -0.150 3.864", "H -0.130 -0.994 3.432", "H -2.125 -2.377 2.740", "H 1.412 3.097 1.984", "H -0.756 2.391 3.155", "H -0.845 3.957 1.139", "H -0.364 -0.558 -1.840", "H 2.320 0.032 -0.802", "H 0.363 1.735 -0.740", "H 1.366 0.451 0.845", "H 1.863 -1.021 0.796", "H 1.054 -3.438 0.912", "H 1.611 -2.845 -0.438", "H 2.477 -1.803 -2.080", "H 1.939 -3.113 -2.698"], "saddle 1": ["O 1.288 1.626 -0.734", "Ge 0.487 -0.101 -1.155", "Ge -1.265 0.650 -2.665", "Ge 2.480 -1.454 -1.533", "O -0.269 -0.393 0.496", "Ge 0.676 -0.643 2.048", "O -0.249 -4.081 -0.038", "P -1.299 -3.211 -0.916", "O -2.073 -2.306 0.160", "O -2.266 -4.185 -1.495", "O -0.517 -2.298 -1.828", "O -2.188 1.536 0.835", "O 0.951 3.271 2.913", "O -0.133 3.160 0.483", "H 2.138 1.549 -0.270", "H -2.616 0.171 -2.113", "H -1.015 0.046 -4.056", "H -1.251 2.189 -2.755", "H 2.455 -2.628 -0.539", "H 3.746 -0.605 -1.300", "H 2.461 -1.976 -2.978", "H -0.018 0.254 3.082", "H 2.122 -0.216 1.760", "H 0.554 -2.136 2.381", "H 0.513 -3.562 0.272", "H -1.590 0.757 0.728", "H 0.808 2.401 3.323", "H -2.802 1.486 0.086", "H -0.988 2.643 0.600", "H -1.503 -1.520 0.394", "H 0.531 3.902 3.520", "H 0.253 3.250 1.403", "H 0.581 2.426 -0.112"], "intermediate 1": ["O 0.247 2.541 -0.014", "Ge -0.207 0.326 -0.973", "Ge 1.787 0.764 -2.317", "Ge -2.515 1.012 -1.377", "O 0.034 -0.187 0.768", "Ge 1.475 0.176 1.845", "O 0.584 -3.764 -1.139", "P -0.723 -2.881 -0.975", "O -0.898 -2.618 0.585", "O -1.877 -3.631 -1.527", "O -0.435 -1.508 -1.623", "O -1.544 3.116 1.938", "O 2.752 -2.601 -0.191", "O -2.239 0.489 2.222", "H -0.410 2.796 0.688", "H 1.460 0.308 -3.750", "H 2.970 -0.060 -1.778", "H 2.144 2.258 -2.303", "H -2.700 1.127 -2.902", "H -2.835 2.356 -0.708", "H -3.433 -0.096 -0.832", "H 1.042 1.321 2.769", "H 2.644 0.555 0.929", "H 1.706 -1.135 2.607", "H 1.425 -3.332 -0.795", "H -1.847 2.196 2.141", "H 2.818 -1.701 -0.552", "H -1.082 3.412 2.737", "H -2.132 0.128 3.115", "H -0.515 -1.727 0.844", "H 3.576 -3.037 -0.461", "H -1.452 0.171 1.721", "H 0.182 3.228 -0.694"], "saddle 2": ["O 1.323 2.358 -0.214", "Ge 0.838 0.077 -1.015", "Ge 3.046 -0.068 -2.049", "Ge -1.140 1.164 -1.966", "O 0.953 -0.109 0.844", "Ge 2.319 0.351 2.012", "O -0.070 -4.076 -0.220", "P -0.656 -2.583 -0.236", "O -0.504 -1.983 1.181", "O -2.059 -2.695 -0.734", "O 0.295 -1.771 -1.175", "O -2.235 0.295 1.751", "O -3.878 -0.715 -0.260", "O -0.770 2.642 1.517", "H 0.564 2.550 0.399", "H 2.824 -0.464 -3.519", "H 3.848 -1.158 -1.321", "H 3.761 1.288 -1.963", "H -0.603 2.246 -2.920", "H -2.010 1.806 -0.882", "H -1.932 0.110 -2.757", "H 1.836 1.603 2.746", "H 3.548 0.576 1.131", "H 2.416 -0.885 2.912", "H 0.843 -4.142 0.108", "H -1.644 -0.482 1.717", "H -3.245 -1.454 -0.448", "H -2.897 0.083 1.052", "H -0.408 2.764 2.407", "H 0.294 -1.015 1.130", "H -4.662 -1.146 0.112", "H -1.284 1.797 1.567", "H 1.289 3.037 -0.905"], "intermediate 2": ["O 2.293 -2.351 -0.290", "Ge 0.142 -1.235 -0.445", "Ge -0.684 -3.163 0.798", "Ge 0.614 -0.867 -2.820", "O -1.490 -0.070 -0.310", "Ge -3.165 -0.403 -1.071", "O 1.777 1.697 -0.868", "P 2.232 0.876 0.436", "O 3.432 0.063 0.038", "O 2.359 1.791 1.622", "O 0.994 -0.097 0.724", "O 0.039 3.001 2.239", "O -0.569 0.329 3.067", "O -0.762 2.452 -0.262", "H 2.554 -2.812 -1.102", "H -0.002 -3.140 2.174", "H -0.302 -4.431 0.021", "H -2.210 -3.049 0.940", "H 2.123 -0.692 -3.034", "H 0.112 -2.114 -3.570", "H -0.167 0.376 -3.275", "H -3.428 0.817 -1.955", "H -4.119 -0.539 0.117", "H -2.933 -1.706 -1.838", "H 0.874 2.097 -0.765", "H 2.891 -1.558 -0.222", "H -0.593 2.781 0.663", "H 0.955 2.646 2.069", "H 0.154 3.899 2.586", "H -0.014 0.067 2.305", "H -0.540 1.304 3.015", "H -1.256 0.912 -0.280", "H -1.309 3.117 -0.707"], "saddle 3": ["O 1.244 -0.477 -2.701", "Ge -0.058 -0.070 -1.330", "Ge -1.624 -1.929 -1.546", "Ge -0.388 2.329 -1.733", "O -1.403 0.358 0.958", "Ge -3.075 1.108 0.974", "O 2.914 1.382 0.129", "P 1.988 0.501 0.942", "O 2.654 -0.345 1.992", "O 0.876 1.441 1.603", "O 1.165 -0.464 -0.018", "O 3.289 0.743 -2.298", "O 1.117 -1.937 3.495", "O -1.288 -1.979 2.242", "H 2.297 0.126 -2.551", "H -1.670 -2.329 -3.031", "H -3.011 -1.488 -1.062", "H -1.093 -3.097 -0.696", "H -0.943 3.037 -0.491", "H -1.382 2.441 -2.902", "H 0.971 2.920 -2.141", "H -3.421 1.384 -0.494", "H -4.008 0.075 1.621", "H -2.957 2.401 1.793", "H 3.187 1.015 -1.304", "H 0.912 -0.335 -3.604", "H -0.409 -1.986 2.706", "H -0.062 1.100 1.453", "H 4.052 0.145 -2.351", "H 1.050 -1.524 4.369", "H 1.698 -1.327 2.961", "H -1.386 -0.525 1.425", "H -1.234 -2.694 1.589"], "the products' complex": ["O 1.671 -0.432 1.520", "Ge -0.112 -0.520 1.854", "Ge -0.434 -2.338 3.445", "Ge -1.102 1.710 2.047", "O 2.043 1.471 -0.338", "Ge 3.453 1.209 -1.465", "O -1.916 -1.316 -1.984", "P -0.621 -0.879 -1.222", "O -0.294 0.574 -1.395", "O 0.451 -1.844 -1.833", "O -0.802 -1.273 0.276", "O -2.260 2.447 -1.547", "O -3.903 0.313 -1.802", "O 2.431 -2.324 -0.261", "H 2.229 -1.673 0.463", "H 0.106 -1.901 4.816", "H -1.937 -2.647 3.540", "H 0.336 -3.568 2.934", "H -0.279 2.723 1.237", "H -1.111 2.105 3.534", "H -2.542 1.640 1.513", "H 3.242 -0.122 -2.204", "H 3.502 2.397 -2.442", "H 4.670 1.176 -0.531", "H -4.413 0.370 -2.625", "H -1.496 1.826 -1.446", "H 1.883 0.331 0.913", "H -3.424 1.181 -1.723", "H 3.252 -2.004 -0.666", "H -2.718 -0.680 -1.923", "H -2.353 2.871 -0.681", "H 1.261 -2.041 -1.234", "H 1.188 1.220 -0.769"]}, "run_times": ["search by a learned potential (OrbMol-v2) plus a model of solvation (33 atoms): 1,130 s on 32 vCPUs (AMD EPYC).", "convergence of saddles, with the descents to their ends, by B3LYP-D4 in C-PCM water, in PySCF, 7 runs (33 atoms): 1,245 to 3,390 s each on 16 vCPUs (AMD EPYC, Intel Xeon).", "relaxation of the lowest candidates by B3LYP-D4 in C-PCM water, in PySCF, 4 runs (33 atoms): 1,107 to 2,199 s each on 16 vCPUs (AMD EPYC, Intel Xeon).", "vibrations by B3LYP-D4 in C-PCM water, in PySCF, 14 runs (33 atoms): 916 to 2,044 s each on 32 vCPUs (AMD EPYC, Intel Xeon).", "def2-TZVPD single points in PySCF, in four functionals in SMD water, and in ωB97M-V also in C-PCM and a vacuum, 12 runs (33 atoms): 703 to 1,394 s each on 16 vCPUs (AMD EPYC, Intel Xeon).", "search by a learned potential (OrbMol-v2) plus a model of solvation, 3 runs (16 to 18 atoms): 113 to 428 s each on 16 vCPUs (Intel Xeon).", "relaxation of the lowest candidates by B3LYP-D4 in C-PCM water, in PySCF, 2 runs (16 to 18 atoms): 295 to 455 s each on 8 vCPUs (AMD EPYC).", "vibrations by B3LYP-D4 in C-PCM water, in PySCF, 3 runs (16 to 18 atoms): 212 to 496 s each on 16 vCPUs (AMD EPYC, Intel Xeon).", "relaxation of the lowest candidates by B3LYP-D4 in C-PCM water, in PySCF, 3 runs (6 to 17 atoms): 22 to 276 s each on 4 vCPUs (AMD EPYC).", "search by a learned potential (OrbMol-v2) plus a model of solvation, 2 runs (6 to 8 atoms): 14 to 161 s each on 4 vCPUs (AMD EPYC).", "vibrations by B3LYP-D4 in C-PCM water, in PySCF, 2 runs (6 to 8 atoms): 29 to 79 s each on 4 vCPUs (AMD EPYC).", "def2-TZVPD single points in PySCF, in four functionals in SMD water, and in ωB97M-V also in C-PCM and a vacuum, 5 runs (6 to 18 atoms): 35 to 596 s each on 4 vCPUs (AMD EPYC)."]}